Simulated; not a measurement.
{"material": "amorphous La₀.₇Ti₀.₃O₁N₀.₄₃ on GaN", "family": "amorphous insulators on GaN and silicon carbide", "design": {"channel": "GaN", "host": "La", "guest": "Ti", "share": 0.3, "nitrogen": 0.3}, "what": "one cell of amorphous La₀.₇Ti₀.₃O₁N₀.₄₃", "formula": "La28Ti12N18O39", "method": "Quenched from the melt with the learned potential PET-MAD, which also gave the vibrations, and relaxed with its cell in r²SCAN (our DFT code). The gap with vibrations is from one snapshot, so its difference from the gap at rest is noisy. A gap is at Γ. It passes over one filled level for every 20 anions, and up to as many empty ones that are spread over fewer than ten atoms. The optical permittivity is from r²SCAN in VASP.", "check_against_measurements": {"summary": "Barriers for holes were compared with 18 photoemission values from three groups, mostly of simple oxides on GaN. A change of insulator within one group's values was 0.63 eV off, against 1.03 eV for predicting no change, but among the metal oxides alone it was hardly better than predicting no change. Barriers for electrons failed the same check (1.6 eV off, no better than no change), and oxynitrides, the interface's own dipole and the other properties are unchecked.", "properties": {"barrier for holes": {"bar": "missed, with an error in a change of 0.63 eV, where 0.5 was allowed and predicting no change gives 1.03", "least_change_taken_as_resolved": "0.65 eV"}}, "failed": {"barrier for electrons": "an error in a change of 1.63 eV, against a bar of 0.50 and 1.60 for predicting no change"}}, "known_limit": "Against 12 measured cases on GaN and SiC, ten of this method's conduction edges were within about 0.8 eV, as often high as low. MgO's was about 3 eV too low, and that of an oxide of Al and Ti 1.5 eV too high. So a change in the barrier for electrons between insulators was no better than predicting none.", "caveats": ["By our own rule, a cell is partly crystallised if its cations' strongest Bragg peak is over half a perfect crystal's. Glassy ones have 0.15 to 0.4 of it, and some lie between.", "The hybrid's gaps of these glasses can miss those of real films by about 2 eV either way. Silica's is 9.9 eV against a measured 8.9 (Afanas'ev and Stesmans, 2000), and MgO's barriers on GaN are 2.3 eV for holes and 0.1 for electrons, against a measured 1.2 and 2.8 (Supardan and colleagues, 2019)."], "quench_ps": 13.8, "partly_crystallised": false, "density_g_cm3": 5.434, "optical_permittivity_zz": 4.986, "gap_ev": {"r2scan": 2.608, "hse06": 3.369, "dielectric_dependent_pbe0": 3.746, "dielectric_dependent_pbe0_with_vibrations": 3.6}, "cations": {"La": {"anions_around": 6.286, "median_bond_angstrom": 2.496}, "Ti": {"anions_around": 4.417, "median_bond_angstrom": 1.903}}, "largest_force_left_ev_angstrom": 0.066, "structure_from_learned_potential": {"lattice_angstrom": [[11.714, 0.0, 0.0], [0.0, 11.714, 0.0], [0.0, 0.0, 11.714]], "sites_fractional": [["O", 0.8546, 0.0016, 0.2755], ["N", 0.1369, 0.7429, 0.5962], ["O", 0.9399, 0.429, 0.141], ["N", 0.2329, 0.4376, 0.2107], ["La", 0.8882, 0.554, 0.9595], ["Ti", 0.4573, 0.3225, 0.5446], ["O", 0.2263, 0.1469, 0.374], ["La", 0.0645, 0.0312, 0.2759], ["La", 0.4607, 0.2234, 0.8384], ["O", 0.3613, 0.665, 0.4844], ["O", 0.9966, 0.6313, 0.8086], ["La", 0.7273, 0.8805, 0.6178], ["N", 0.8734, 0.6669, 0.6195], ["O", 0.8365, 0.6147, 0.3083], ["O", 0.5929, 0.2598, 0.6658], ["La", 0.4711, 0.6112, 0.6602], ["Ti", 0.6176, 0.4876, 0.8751], ["O", 0.5819, 0.6166, 0.3367], ["La", 0.1901, 0.7057, 0.7994], ["Ti", 0.6914, 0.2765, 0.0536], ["N", 0.3584, 0.3329, 0.6596], ["O", 0.3235, 0.0753, 0.8032], ["La", 0.5216, 0.7993, 0.3967], ["N", 0.7089, 0.4273, 0.9977], ["La", 0.165, 0.3419, 0.3859], ["La", 0.4148, 0.3026, 0.1801], ["Ti", 0.3771, 0.0945, 0.3865], ["N", 0.0669, 0.1282, 0.8318], ["La", 0.1944, 0.2024, 0.6889], ["O", 0.1977, 0.971, 0.1292], ["O", 0.7559, 0.8106, 0.4307], ["Ti", 0.7083, 0.3773, 0.6448], ["Ti", 0.0086, 0.9962, 0.7536], ["La", 0.2017, 0.1137, 0.9791], ["La", 0.1021, 0.8158, 0.0426], ["La", 0.3736, 0.5569, 0.3115], ["Ti", 0.5919, 0.1156, 0.6021], ["N", 0.3701, 0.9391, 0.3827], ["La", 0.4088, 0.9289, 0.1641], ["N", 0.8214, 0.1946, 0.0864], ["O", 0.7383, 0.678, 0.0724], ["Ti", 0.9185, 0.7587, 0.7485], ["La", 0.4078, 0.6364, 0.0229], ["La", 0.7931, 0.8152, 0.2347], ["La", 0.9772, 0.7708, 0.4721], ["N", 0.5834, 0.8749, 0.9757], ["O", 0.9842, 0.4111, 0.8656], ["O", 0.9975, 0.7935, 0.2147], ["O", 0.3603, 0.7859, 0.7054], ["O", 0.2663, 0.5468, 0.9177], ["O", 0.5644, 0.6447, 0.8818], ["N", 0.7816, 0.7948, 0.8362], ["N", 0.1171, 0.5496, 0.4341], ["O", 0.4624, 0.1183, 0.2553], ["N", 0.7184, 0.4888, 0.7525], ["La", 0.0244, 0.5845, 0.2494], ["La", 0.4298, 0.91, 0.8279], ["O", 0.6294, 0.1868, 0.9394], ["O", 0.3817, 0.3626, 0.4052], ["La", 0.6801, 0.5133, 0.1972], ["O", 0.7165, 0.0837, 0.5063], ["N", 0.0685, 0.2275, 0.0922], ["N", 0.4593, 0.1478, 0.5182], ["O", 0.2382, 0.3175, 0.8634], ["Ti", 0.9438, 0.2696, 0.1709], ["Ti", 0.6712, 0.7495, 0.9432], ["O", 0.0581, 0.306, 0.5721], ["O", 0.8082, 0.4183, 0.527], ["O", 0.6084, 0.9219, 0.2536], ["O", 0.9715, 0.2291, 0.329], ["O", 0.8565, 0.0566, 0.7693], ["O", 0.3009, 0.8017, 0.9642], ["O", 0.3794, 0.195, 0.0249], ["N", 0.4702, 0.4373, 0.8424], ["O", 0.3957, 0.7371, 0.2034], ["O", 0.5693, 0.4503, 0.5559], ["La", 0.9695, 0.4844, 0.6613], ["La", 0.7167, 0.0122, 0.8963], ["O", 0.5915, 0.7352, 0.579], ["O", 0.9241, 0.8874, 0.6362], ["N", 0.0453, 0.8662, 0.8406], ["La", 0.6884, 0.0977, 0.2908], ["O", 0.0614, 0.618, 0.051], ["La", 0.237, 0.909, 0.5498], ["La", 0.7282, 0.5999, 0.4855], ["Ti", 0.3115, 0.4402, 0.7947], ["La", 0.9103, 0.2332, 0.8796], ["N", 0.5888, 0.0135, 0.7239], ["O", 0.627, 0.2968, 0.1976], ["N", 0.252, 0.5439, 0.682], ["O", 0.0933, 0.0457, 0.6196], ["La", 0.144, 0.4197, 0.0286], ["O", 0.4857, 0.4963, 0.147], ["O", 0.8336, 0.2824, 0.6927], ["Ti", 0.2148, 0.6185, 0.5408], ["La", 0.9134, 0.1839, 0.5422], ["O", 0.0964, 0.9143, 0.4187]]}, "structure_after_r2scan": {"lattice_angstrom": [[11.597, -0.004, 0.117], [-0.004, 11.996, 0.306], [0.117, 0.306, 11.738]], "sites_fractional": [["O", 0.8673, 0.9921, 0.2493], ["N", 0.1305, 0.7314, 0.5949], ["O", 0.9445, 0.4339, 0.144], ["N", 0.2247, 0.4429, 0.2176], ["La", 0.8885, 0.5515, 0.9682], ["Ti", 0.4554, 0.3241, 0.5487], ["O", 0.2491, 0.1649, 0.3341], ["La", 0.0726, 0.0434, 0.2772], ["La", 0.4752, 0.2307, 0.8483], ["O", 0.3547, 0.6686, 0.4871], ["O", 0.9813, 0.6251, 0.8046], ["La", 0.726, 0.8775, 0.6008], ["N", 0.8682, 0.6737, 0.6118], ["O", 0.8294, 0.6074, 0.3002], ["O", 0.5987, 0.2504, 0.6536], ["La", 0.4688, 0.617, 0.6648], ["Ti", 0.6155, 0.4949, 0.8726], ["O", 0.5779, 0.6116, 0.3388], ["La", 0.1789, 0.6922, 0.805], ["Ti", 0.6885, 0.2816, 0.0555], ["N", 0.3585, 0.3274, 0.6679], ["O", 0.3407, 0.0872, 0.8324], ["La", 0.5251, 0.7924, 0.3847], ["N", 0.704, 0.4305, 0.9968], ["La", 0.1629, 0.3401, 0.3957], ["La", 0.4103, 0.3064, 0.1955], ["Ti", 0.3854, 0.0925, 0.3792], ["N", 0.0705, 0.1064, 0.8465], ["La", 0.2042, 0.1867, 0.6973], ["O", 0.2029, 0.9762, 0.1283], ["O", 0.7559, 0.8067, 0.4167], ["Ti", 0.6978, 0.3852, 0.6525], ["Ti", 0.019, 0.9843, 0.7584], ["La", 0.2099, 0.1298, 0.992], ["La", 0.1024, 0.824, 0.0451], ["La", 0.3653, 0.5603, 0.3175], ["Ti", 0.5823, 0.1133, 0.5909], ["N", 0.3785, 0.9401, 0.3795], ["La", 0.4181, 0.9323, 0.1596], ["N", 0.8208, 0.2123, 0.1035], ["O", 0.736, 0.6814, 0.0616], ["Ti", 0.9104, 0.7574, 0.7397], ["La", 0.4011, 0.6417, 0.0272], ["La", 0.7983, 0.8097, 0.2231], ["La", 0.9817, 0.7781, 0.4653], ["N", 0.5748, 0.8762, 0.9651], ["O", 0.9778, 0.4081, 0.8761], ["O", 0.0052, 0.7794, 0.2257], ["O", 0.3553, 0.7777, 0.7124], ["O", 0.2786, 0.5396, 0.9146], ["O", 0.5569, 0.647, 0.8826], ["N", 0.7674, 0.8013, 0.8171], ["N", 0.1204, 0.5438, 0.4343], ["O", 0.4803, 0.1171, 0.2539], ["N", 0.7165, 0.5013, 0.7459], ["La", 0.0274, 0.5818, 0.2503], ["La", 0.4185, 0.9098, 0.8257], ["O", 0.649, 0.1839, 0.9397], ["O", 0.3771, 0.3754, 0.4157], ["La", 0.6724, 0.5141, 0.1964], ["O", 0.707, 0.0809, 0.493], ["N", 0.0653, 0.2346, 0.0902], ["N", 0.4441, 0.1528, 0.5175], ["O", 0.2245, 0.3169, 0.8621], ["Ti", 0.9456, 0.2787, 0.1785], ["Ti", 0.6635, 0.7536, 0.9337], ["O", 0.0575, 0.2868, 0.5842], ["O", 0.8048, 0.4118, 0.5331], ["O", 0.6161, 0.9182, 0.2388], ["O", 0.9748, 0.2282, 0.3325], ["O", 0.8673, 0.0669, 0.7449], ["O", 0.2899, 0.7978, 0.9619], ["O", 0.3833, 0.2264, 0.0319], ["N", 0.4775, 0.4346, 0.8334], ["O", 0.4003, 0.7449, 0.2037], ["O", 0.5644, 0.4498, 0.5629], ["La", 0.9578, 0.4812, 0.6756], ["La", 0.7141, 0.0106, 0.865], ["O", 0.5907, 0.734, 0.5713], ["O", 0.9273, 0.888, 0.6344], ["N", 0.0318, 0.8497, 0.8455], ["La", 0.7019, 0.0898, 0.2775], ["O", 0.069, 0.6254, 0.0437], ["La", 0.251, 0.8857, 0.5463], ["La", 0.7306, 0.5988, 0.4828], ["Ti", 0.308, 0.4316, 0.7915], ["La", 0.9181, 0.2274, 0.8931], ["N", 0.5836, 0.0047, 0.7098], ["O", 0.6208, 0.3053, 0.1968], ["N", 0.2407, 0.5346, 0.6861], ["O", 0.144, 0.0097, 0.6538], ["La", 0.1476, 0.4237, 0.0327], ["O", 0.4768, 0.5034, 0.1535], ["O", 0.8275, 0.2978, 0.7173], ["Ti", 0.2087, 0.6104, 0.544], ["La", 0.8883, 0.2008, 0.5648], ["O", 0.0974, 0.9304, 0.4272]]}, "run_times": ["r²SCAN and HSE06 on the channel's crystal in our DFT code (4 atoms): 11 s on 16 vCPUs (Intel Xeon).", "melt, quench and vibrations of the glass with PET-MAD, 6 runs (97 atoms): 1,618 to 2,582 s each on 4 vCPUs (AMD EPYC).", "r²SCAN relaxation of the glass in our DFT code, 6 runs (97 atoms): 433 to 887 s each on 16 vCPUs (AMD EPYC, Intel Xeon).", "levels of the glass in our DFT code, once with HSE06 and twice with dielectric-dependent PBE0, 6 runs (97 atoms): 292 to 486 s each on 16 vCPUs (AMD EPYC, Intel Xeon).", "melt and quench of the insulator on the channel with PET-MAD, 10 runs (273 atoms): 710 to 1,673 s each on 16 vCPUs (AMD EPYC, Intel Xeon).", "r²SCAN relaxation of the stack in our DFT code, 10 runs (363 atoms): 516 to 1,423 s each on 16 vCPUs (AMD EPYC, Intel Xeon)."]}